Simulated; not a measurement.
{"formula": "Ba2YTaO6", "space_group": "Fm-3m", "property": "effective masses", "method": {"name": "r²SCAN without spin–orbit coupling or phonons, as the bare bands' conductivity masses, averaged over each edge's carriers at 300 K", "program": "The DFT code and BoltzTraP2 26.3.1", "known_error": "In our tests against HSE06 with spin–orbit coupling, r²SCAN's mean masses were 8% off for the electrons of 12 semiconductors and 13% off for the holes of nine, which were mostly too light."}, "notes": ["The distance to the next band is the least at one k-point, among the states within 0.1 eV of the edge.", "Spin–orbit coupling on its heavy atoms can change the masses markedly.", "The remaining notes are on the crystal's structure and ground state.", "In a wide-gap oxide of Ti, V, Nb, Ta, Mo or W, the gap in r²SCAN is typically 0 to 15% below the measured edge of absorption, by our tests."], "values": {"electron_mass_mₑ": 0.67, "electron_density_of_states_mass_mₑ": 2.5, "effective_density_of_conduction_states_at_300_K_per_cm3": 9.7e+19, "conduction_bottom_at": "Γ", "distance_to_the_next_conduction_band_eV": 0.0, "hole_mass_mₑ": 2.2, "hole_density_of_states_mass_mₑ": 7.2, "effective_density_of_valence_states_at_300_K_per_cm3": 4.9e+20, "valence_top_at": "Γ", "distance_to_the_next_valence_band_eV": 0.0}, "structure": {"cell": {"a": 8.458}, "sites": [["Ba", "8c", 0.25, 0.25, 0.25], ["Y", "4a", 0, 0, 0], ["Ta", "4b", 0.5, 0.5, 0.5], ["O", "24e", 0.2643, 0, 0]], "relaxed_in": "r²SCAN", "starting_structure": "a calculated one from the Materials Project"}, "ground_state": {"method": "r²SCAN", "program": "dft", "energy_above_hull_meV_per_atom": 0, "magnetic_order": "none"}, "notes_on_the_results": {"notes": ["Three bands meet at the conduction bottom.", "Three bands meet at the valence top."]}, "run_times": {"this_property": ["r²SCAN single point with band energies, 4 runs (10 atoms, 4×4×4 k-mesh): from 3 s (bands at 1 k-point) to 9 s (bands at 104 k-points) on 4 vCPUs (AMD EPYC), summing to 24 s.", "r²SCAN single point with band energies, 3 runs (10 atoms, 4×4×4 k-mesh): from 6 s (bands at 189 k-points) to 8 s (bands at 320 k-points) on 16 vCPUs, summing to 21 s.", "BoltzTraP2, band interpolation and Boltzmann transport (10 atoms, 9 bands, 397 irreducible k-points): 16 s on 4 vCPUs (AMD EPYC).", "Together these used 8.3 vCPU-minutes."]}}